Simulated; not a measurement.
{"formula": "Ca2MgN2", "space_group": "P2_1/c", "property": "orbital make-up of the electronic states", "method": {"name": "r²SCAN, with Löwdin's projections of the states", "program": "our DFT code", "known_error": "In our tests on 61 crystals, our DFT code and VASP agreed within 0.05 eV on a centre and 1 point on a share nine times in ten, but another choice of orbitals often changes a share by 10 to 60% of itself, and typically moves a centre by 0.1 eV, or by 0.3 for an early metal's d and 0.7 for a metal's p."}, "notes": ["Our DFT code projects the states on free atoms' orbitals, made orthogonal by Löwdin's method, and our own script averages over energy, so counts and shares are approximate.", "A shell's centre is the mean energy of the middle 80% of its filled states, over all its element's atoms, and its marks are the means around their 10% and 90% points. Its count includes its share of the bonds, so a formally empty shell has one too.", "What a shell has below the lowest energy that is counted, as in the 2s bands of N, O and F, is left out, so its count can be short.", "Energies are from the valence-band top, and states are counted down to −12 eV. A shell may have gaps between its marks, so its centre is a mean and needn't be a level. Weight in a distant band can pull a mark far out, and the centre too.", "The shares of the highest filled and the lowest empty state are means over any states that are degenerate with them. Those within 0.3 eV can differ, since a flatter band nearby can outweigh that state.", "The empty d shell of Ca is projected on for the shares, and not for the counts.", "The d shell of Ca is wide enough to take in part of the neighbours' states, so its weight in the filled states can be too high.", "The remaining notes are on the crystal's structure and ground state.", "The gap in r²SCAN is typically 20 to 30% too narrow, by our tests."], "caution": "Some of these results are doubtful; see the notes after them.", "values": {"filled_shells": {"N 2p": {"electrons_per_atom": 4.9, "centre_eV": -1.03, "lower_mark_eV": -2.4, "upper_mark_eV": -0.3}}, "shares_within_0.3_eV_of_the_valence_band_top_percent": {"N 2p": 87, "Ca 3d": 9, "the rest": 4}, "shares_within_0.3_eV_of_the_conduction_band_bottom_percent": {"Ca 3d": 11, "N 2p": 9, "the rest": 80}, "shares_of_the_highest_filled_state_percent": {"N 2p": 91, "Ca 3d": 5, "the rest": 4}, "shares_of_the_lowest_empty_state_percent": {"Ca 3d": 9, "N 2p": 4, "the rest": 87}}, "structure": {"cell": {"a": 6.273, "b": 8.143, "c": 6.187, "beta": 97.3}, "sites": [["Ca", "4e", 0.0682, 0.1326, 0.1973], ["Ca", "4e", 0.3343, 0.6326, 0.9464], ["Mg", "4e", 0.3732, 0.1132, 0.8865], ["N", "4e", 0.2715, 0.5938, 0.558], ["N", "4e", 0.2793, 0.1577, 0.5504]], "relaxed_in": "r²SCAN", "starting_structure": "a calculated one from the Materials Project"}, "ground_state": {"method": "r²SCAN", "program": "our DFT code", "energy_above_hull_meV_per_atom": 61, "magnetic_order": "none"}, "notes_on_the_results": {"notes": ["The rest of the states lies in shells that aren't named, such as most elements' outer s, or in no orbital, as between the atoms. At the conduction-band bottom it is so large that the named shells are a poor description. Most metals' empty p shells aren't projected on, so their neighbours' counts and shares take in part of that weight."]}, "run_times": {"this_property": ["Our DFT code, r²SCAN single point with density of states, 2 runs (20 atoms, 48 k-points, 567-point k-mesh for the density of states): 29 to 35 s each on 16 vCPUs (AMD EPYC).", "Of these, the runs added for the analysis of the shells (methods run: r²SCAN) used 7.7 vCPU-minutes.", "Of these, the runs added for the analysis of the band edges (methods run: r²SCAN) used 9.3 vCPU-minutes.", "A calculation may also rest on runs that weren't added for it."]}}